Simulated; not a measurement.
{"formula": "Pd2Se3", "space_group": "Pmmn", "property": "band gap", "method": {"name": "HSE06, without phonons or spin–orbit coupling, but for the values that name the coupling", "program": "dft", "known_error": "In our tests on nine compounds of Pd, Pt or Ir without moments, none an oxide, fluoride or chloride, HSE06 missed the measured gap by 0.3 eV on average, either way."}, "notes": ["Coordinates of k are in the reciprocal axes of the conventional cell."], "values": {"band_gap_eV": 0.89, "gap_type": "indirect", "valence_top_at": "Γ", "conduction_bottom_at": "zone-boundary point k = (0.5, 0.5, 0.5)", "least_direct_gap_eV": 1.02, "least_direct_gap_at": "Γ", "band_gap_with_spin_orbit_eV": 0.88}, "structure": {"origin_choice": 2, "cell": {"a": 5.894, "b": 5.995, "c": 6.701}, "sites": [["Pd", "4c", 0, 0, 0], ["Se", "2a", 0.25, 0.25, 0.2043], ["Se", "4e", 0.25, 0.0516, 0.7129]], "relaxed_in": "r²SCAN+rVV10", "starting_structure": "a calculated one from the Open Quantum Materials Database"}, "ground_state": {"method": "r²SCAN+rVV10", "program": "dft", "energy_above_hull_meV_per_atom": 35, "band_gap_eV": 0.14, "magnetic_order": "none"}, "notes_on_the_results": {"notes": ["The gap with spin–orbit coupling is HSE06's, less the 0.01 eV that the coupling takes from the gap in r²SCAN on this structure."]}, "run_times": {"this_property": ["HSE06 single point with band energies (10 atoms, 64 k-points, bands at 1 k-point): 27 s on 16 vCPUs (AMD EPYC).", "HSE06 single point (10 atoms, 64 k-points): 47 s on 16 vCPUs (AMD EPYC).", "r²SCAN single point (10 atoms, 36 k-points): 6 s on 4 vCPUs (Intel Xeon Platinum 8375C).", "r²SCAN single point (10 atoms, 180 k-points): 10 s on 4 vCPUs (Intel Xeon 6975P-C).", "r²SCAN single point with band energies (10 atoms, 96 k-points, bands at 127 k-points): 3 s on one H100 GPU.", "r²SCAN single point with band energies (10 atoms, 96 k-points, bands at 8 k-points): 14 s on 4 vCPUs (Intel Xeon 6975P-C).", "r²SCAN+SOC single point with band energies (10 atoms, 72 k-points, with a search for the band edges over many further k-points): 13 s on 16 vCPUs (AMD EPYC).", "Together these used 25 vCPU-minutes and 3 s of an H100.", "Of these, the runs added for a study of the band edges with spin–orbit coupling (methods run: r²SCAN, r²SCAN+SOC) used 5.5 vCPU-minutes and 3 s of an H100.", "A calculation may also rest on runs that weren't added for it."]}}